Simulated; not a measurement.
{"series": "Ions by the loss of Cl from RuF₄₋ₙClₙ, in the gas", "what_changes": "the number of F ligands that Cl replaces, n", "about": "These values are gathered from the members' own records, and the series may have further members that aren't given here. A pair of members is compared in the methods that have both. The methods disagree on it if two put it in opposite orders, each by more than any stated margin, and it's otherwise too close to tell if one is within that margin. Signs are counted likewise. A percentage is null where the mean size is within the margin. Agreement between methods doesn't show that they're right.", "quantities": [{"quantity": "the threshold at 0 K of dissociative attachment, with the electron on what is lost, in eV", "methods_and_checks": ["A threshold is the least energy that an electron has to bring for the parts at rest, with no barrier or resonance calculated, and a negative one means that the step gives out energy. Single points in PySCF, in a triple-zeta basis with diffuse functions (quadruple zeta for CCSD(T)), on ωB97X-D3(BJ) structures, with a shared spin–orbit shift and, unless the value is vertical, zero-point energy. A member may never have been made. Each ion has the lowest form that any start reached. Other isomers weren't searched for, and may lie lower. Thresholds of attachment aren't checked against measurements."], "members": [{"member": "e⁻ + RuF3Cl → RuF3 + Cl⁻", "note": "The singlet of RuF3Cl lies too close to its quintet to be sure of its spin.", "ωB97M-V": -1.38, "PBE0-D3(BJ)": -1.03, "r²SCAN-D4": -0.65, "B2GP-PLYP-D3(BJ)": -1.1, "CCSD(T)": -1.12}, {"member": "e⁻ + RuF2Cl2 → RuF2Cl + Cl⁻", "note": "The methods disagree on the spin of RuF2Cl2: the quintet is lower in PBE0-D3(BJ), r²SCAN-D4 and B2GP-PLYP-D3(BJ), by up to 0.23 eV. The relaxed RuF2Cl2 is taken as the triplet in every method. The singlet of RuF2Cl2 lies too close to its triplet to be sure of its spin.", "ωB97M-V": -1.52, "PBE0-D3(BJ)": -1.34, "r²SCAN-D4": -1.07, "B2GP-PLYP-D3(BJ)": -1.32, "CCSD(T)": -1.42}, {"member": "e⁻ + RuFCl3 → RuFCl2 + Cl⁻", "note": "The methods disagree on the spin of RuFCl3: the quintet is lower in PBE0-D3(BJ) and r²SCAN-D4, by up to 0.18 eV. The relaxed RuFCl3 is taken as the singlet in every method. In B2GP-PLYP-D3(BJ), RuFCl2 slid away from the electronic state that it started in.", "ωB97M-V": -1.31, "PBE0-D3(BJ)": -1.22, "r²SCAN-D4": -1.11, "B2GP-PLYP-D3(BJ)": -1.04, "CCSD(T)": -1.27}, {"member": "e⁻ + RuCl4 → RuCl3 + Cl⁻", "note": "The methods disagree on the spin of RuCl4: the quintet is lower in r²SCAN-D4, by up to 0.03 eV. The relaxed RuCl4 is taken as the singlet in every method.", "ωB97M-V": -1.19, "PBE0-D3(BJ)": -1.08, "r²SCAN-D4": -0.96, "B2GP-PLYP-D3(BJ)": -0.89, "CCSD(T)": -1.13}], "agreement": {"margin": 0.05, "all methods": {"on_each_member's_sign": {"agree": 4, "disagree": 0}, "on_each_pair's_order": {"agree": 3, "disagree": 2, "too_close_to_tell": 1}}, "PBE0-D3(BJ) against ωB97M-V": {"on_each_member's_sign": {"agree": 4, "disagree": 0}, "on_each_pair's_order": {"agree": 4, "disagree": 1, "too_close_to_tell": 1}, "mean_difference": 0.182, "mean_absolute_difference_as_percent_of_the_mean_size": 13.5, "mean_absolute_difference_in_changes_between_members_as_percent_of_their_mean_size": 80.2}, "r²SCAN-D4 against ωB97M-V": {"on_each_member's_sign": {"agree": 4, "disagree": 0}, "on_each_pair's_order": {"agree": 3, "disagree": 2, "too_close_to_tell": 1}, "mean_difference": 0.402, "mean_absolute_difference_as_percent_of_the_mean_size": 29.8, "mean_absolute_difference_in_changes_between_members_as_percent_of_their_mean_size": 170.8}, "B2GP-PLYP-D3(BJ) against ωB97M-V": {"on_each_member's_sign": {"agree": 4, "disagree": 0}, "on_each_pair's_order": {"agree": 6, "disagree": 0}, "mean_difference": 0.262, "mean_absolute_difference_as_percent_of_the_mean_size": 19.4, "mean_absolute_difference_in_changes_between_members_as_percent_of_their_mean_size": 29.2}, "CCSD(T) against ωB97M-V": {"on_each_member's_sign": {"agree": 4, "disagree": 0}, "on_each_pair's_order": {"agree": 4, "disagree": 1, "too_close_to_tell": 1}, "mean_difference": 0.115, "mean_absolute_difference_as_percent_of_the_mean_size": 8.5, "mean_absolute_difference_in_changes_between_members_as_percent_of_their_mean_size": 66.0}}}, {"quantity": "the threshold at 0 K of dissociative ionisation, in eV", "methods_and_checks": ["A threshold is the least energy that an electron has to bring for the parts at rest, with no barrier or resonance calculated, and a negative one means that the step gives out energy. Single points in PySCF, in a triple-zeta basis with diffuse functions (quadruple zeta for CCSD(T)), on ωB97X-D3(BJ) structures, with a shared spin–orbit shift and, unless the value is vertical, zero-point energy. A member may never have been made. Each ion has the lowest form that any start reached. Other isomers weren't searched for, and may lie lower. The check that follows covers only the members that are marked as within it. On 16 measured thresholds of dissociative ionisation (of halomethanes, three hydrides and three carbonyls), ωB97M-V is off by a mean of 0.25 eV (2.1%), which passes the limit of 3% that was set beforehand, as do its trends."], "members": [{"member": "e⁻ + RuF3Cl → RuF3⁺ + Cl + 2 e⁻", "note": "The methods disagree on the spin of RuF3⁺: the quintet is lower in PBE0-D3(BJ) and r²SCAN-D4, by up to 0.10 eV. The relaxed RuF3⁺ is taken as the triplet in every method. The singlet of RuF3Cl lies too close to its quintet to be sure of its spin.", "ωB97M-V": 12.92, "PBE0-D3(BJ)": 13.09, "r²SCAN-D4": 13.26, "B2GP-PLYP-D3(BJ)": 12.99, "CCSD(T)": 13.1}, {"member": "e⁻ + RuF2Cl2 → RuF2Cl⁺ + Cl + 2 e⁻", "note": "The methods disagree on the spin of RuF2Cl2: the quintet is lower in PBE0-D3(BJ), r²SCAN-D4 and B2GP-PLYP-D3(BJ), by up to 0.23 eV. The relaxed RuF2Cl2 is taken as the triplet in every method. The singlet of RuF2Cl2 lies too close to its triplet to be sure of its spin. Its own record has more doubts.", "ωB97M-V": 12.52, "PBE0-D3(BJ)": 12.38, "r²SCAN-D4": 12.38, "B2GP-PLYP-D3(BJ)": 12.34, "CCSD(T)": 12.38}, {"member": "e⁻ + RuFCl3 → RuFCl2⁺ + Cl + 2 e⁻", "note": "The methods disagree on the spin of RuFCl3: the quintet is lower in PBE0-D3(BJ) and r²SCAN-D4, by up to 0.18 eV. The relaxed RuFCl3 is taken as the singlet in every method. The quintet of RuFCl2⁺ lies too close to its triplet to be sure of its spin.", "ωB97M-V": 12.29, "PBE0-D3(BJ)": 12.12, "r²SCAN-D4": 12.04, "B2GP-PLYP-D3(BJ)": 12.1, "CCSD(T)": 12.11}, {"member": "e⁻ + RuCl4 → RuCl3⁺ + Cl + 2 e⁻", "note": "The methods disagree on the spin of RuCl4: the quintet is lower in r²SCAN-D4, by up to 0.03 eV. The relaxed RuCl4 is taken as the singlet in every method.", "ωB97M-V": 12.09, "PBE0-D3(BJ)": 11.92, "r²SCAN-D4": 11.86, "B2GP-PLYP-D3(BJ)": 11.91, "CCSD(T)": 11.91}], "agreement": {"margin": 0.05, "all methods": {"on_each_member's_sign": {"agree": 4, "disagree": 0}, "on_each_pair's_order": {"agree": 6, "disagree": 0}}, "PBE0-D3(BJ) against ωB97M-V": {"on_each_member's_sign": {"agree": 4, "disagree": 0}, "on_each_pair's_order": {"agree": 6, "disagree": 0}, "mean_difference": -0.0775, "mean_absolute_difference_as_percent_of_the_mean_size": 1.3, "mean_absolute_difference_in_changes_between_members_as_percent_of_their_mean_size": 38.6}, "r²SCAN-D4 against ωB97M-V": {"on_each_member's_sign": {"agree": 4, "disagree": 0}, "on_each_pair's_order": {"agree": 6, "disagree": 0}, "mean_difference": -0.07, "mean_absolute_difference_as_percent_of_the_mean_size": 1.9, "mean_absolute_difference_in_changes_between_members_as_percent_of_their_mean_size": 68.4}, "B2GP-PLYP-D3(BJ) against ωB97M-V": {"on_each_member's_sign": {"agree": 4, "disagree": 0}, "on_each_pair's_order": {"agree": 6, "disagree": 0}, "mean_difference": -0.12, "mean_absolute_difference_as_percent_of_the_mean_size": 1.2, "mean_absolute_difference_in_changes_between_members_as_percent_of_their_mean_size": 28.7}, "CCSD(T) against ωB97M-V": {"on_each_member's_sign": {"agree": 4, "disagree": 0}, "on_each_pair's_order": {"agree": 6, "disagree": 0}, "mean_difference": -0.08, "mean_absolute_difference_as_percent_of_the_mean_size": 1.4, "mean_absolute_difference_in_changes_between_members_as_percent_of_their_mean_size": 41.2}}}, {"quantity": "the threshold at 0 K of dissociative attachment, with the electron on what remains, in eV", "methods_and_checks": ["A threshold is the least energy that an electron has to bring for the parts at rest, with no barrier or resonance calculated, and a negative one means that the step gives out energy. Single points in PySCF, in a triple-zeta basis with diffuse functions (quadruple zeta for CCSD(T)), on ωB97X-D3(BJ) structures, with a shared spin–orbit shift and, unless the value is vertical, zero-point energy. A member may never have been made. Each ion has the lowest form that any start reached. Other isomers weren't searched for, and may lie lower. Thresholds of attachment aren't checked against measurements."], "members": [{"member": "e⁻ + RuF3Cl → RuF3⁻ + Cl", "note": "CCSD(T) is unsure, since its triples move it by 0.61 eV for this value. The singlet of RuF3Cl lies too close to its quintet to be sure of its spin.", "ωB97M-V": -0.78, "PBE0-D3(BJ)": -0.3, "r²SCAN-D4": 0.26, "B2GP-PLYP-D3(BJ)": -0.61, "CCSD(T)": -0.71}, {"member": "e⁻ + RuF2Cl2 → RuF2Cl⁻ + Cl", "note": "The methods disagree on the spin of RuF2Cl2: the quintet is lower in PBE0-D3(BJ), r²SCAN-D4 and B2GP-PLYP-D3(BJ), by up to 0.23 eV. The relaxed RuF2Cl2 is taken as the triplet in every method. CCSD(T) is unsure, since its triples move it by 0.71 eV for this value. Its own record has more doubts.", "ωB97M-V": -1.12, "PBE0-D3(BJ)": -0.77, "r²SCAN-D4": -0.33, "B2GP-PLYP-D3(BJ)": -0.96, "CCSD(T)": -1.15}, {"member": "e⁻ + RuFCl3 → RuFCl2⁻ + Cl", "note": "The methods disagree on the spin of RuFCl3: the quintet is lower in PBE0-D3(BJ) and r²SCAN-D4, by up to 0.18 eV. The relaxed RuFCl3 is taken as the singlet in every method. CCSD(T) is unsure, since its triples move it by 0.81 eV for this value.", "ωB97M-V": -1.31, "PBE0-D3(BJ)": -1.04, "r²SCAN-D4": -0.66, "B2GP-PLYP-D3(BJ)": -1.05, "CCSD(T)": -1.34}, {"member": "e⁻ + RuCl4 → RuCl3⁻ + Cl", "note": "The methods disagree on the spin of RuCl4: the quintet is lower in r²SCAN-D4, by up to 0.03 eV. The relaxed RuCl4 is taken as the singlet in every method. CCSD(T) is unsure, since its triples move it by 0.84 eV for this value.", "ωB97M-V": -1.47, "PBE0-D3(BJ)": -1.15, "r²SCAN-D4": -0.76, "B2GP-PLYP-D3(BJ)": -1.04, "CCSD(T)": -1.42}], "agreement": {"margin": 0.05, "all methods": {"on_each_member's_sign": {"agree": 3, "disagree": 1}, "on_each_pair's_order": {"agree": 5, "disagree": 0, "too_close_to_tell": 1}}, "PBE0-D3(BJ) against ωB97M-V": {"on_each_member's_sign": {"agree": 4, "disagree": 0}, "on_each_pair's_order": {"agree": 6, "disagree": 0}, "mean_difference": 0.355, "mean_absolute_difference_as_percent_of_the_mean_size": 30.3, "mean_absolute_difference_in_changes_between_members_as_percent_of_their_mean_size": 29.2}, "r²SCAN-D4 against ωB97M-V": {"on_each_member's_sign": {"agree": 3, "disagree": 1}, "on_each_pair's_order": {"agree": 6, "disagree": 0}, "mean_difference": 0.797, "mean_absolute_difference_as_percent_of_the_mean_size": 68.2, "mean_absolute_difference_in_changes_between_members_as_percent_of_their_mean_size": 55.3}, "B2GP-PLYP-D3(BJ) against ωB97M-V": {"on_each_member's_sign": {"agree": 4, "disagree": 0}, "on_each_pair's_order": {"agree": 5, "disagree": 0, "too_close_to_tell": 1}, "mean_difference": 0.255, "mean_absolute_difference_as_percent_of_the_mean_size": 21.8, "mean_absolute_difference_in_changes_between_members_as_percent_of_their_mean_size": 39.8}, "CCSD(T) against ωB97M-V": {"on_each_member's_sign": {"agree": 4, "disagree": 0}, "on_each_pair's_order": {"agree": 6, "disagree": 0}, "mean_difference": 0.015, "mean_absolute_difference_as_percent_of_the_mean_size": 3.8, "mean_absolute_difference_in_changes_between_members_as_percent_of_their_mean_size": 16.8}}}]}